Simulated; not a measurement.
{"formula": "Mg2Zr3Ag2", "space_group": "Cmmm", "property": "optical response and colour of a metal", "method": {"name": "r²SCAN", "program": "dft", "known_error": "In our tests on 21 metals, its reflectance near 633 nm missed the measured one by 4 percentage points in the median, but by 19 to 28 in copper, TiN and AuAl₂, and in an earlier test by 38 in VN."}, "notes": ["The spectrum is that of independent particles, without local fields or spin–orbit coupling. The free electrons' damping isn't calculated, but taken as 0.1 eV. The transitions between bands are smeared by 0.1 eV, and their lifetimes, which would smooth peaks and dips, are left out.", "A reflectance is a flat surface's at normal incidence, and the colour is that of its mirror reflection in daylight. They and ε are means over polarisations. The film is free-standing and has that mean ε, and the sunlight is AM1.5G. The sphere is far smaller than the wavelength, and a value for a range is a mean over photon energy.", "r²SCAN puts the filled d bands of Ag too high, so any transitions from them begin too low, in a true metal by some tenths of an eV.", "The lowest plasmon is taken as the first energy at which ε₁ rises through zero with an ε₂ under 2, or under 5 if that zero is sharp. The strongest peak of energy loss can lie far higher. Over 8 eV ε₁ often grazes zero, so the plasmon can be many eV wide, and another zero could have counted. Its energy hasn't been tested against measurement."], "structure": {"cell": {"a": 3.284, "b": 28.202, "c": 3.238}, "sites": [["Mg", "4i", 0, 0.2027, 0], ["Zr", "2c", 0.5, 0, 0.5], ["Zr", "4i", 0, 0.0759, 0], ["Ag", "4j", 0, 0.3558, 0.5]], "relaxed_in": "r²SCAN", "starting_structure": "a calculated one from the Alexandria database"}, "values": {"unscreened_plasma_energy_of_free_electrons_eV": 3.72, "least_unscreened_plasma_energy_over_polarisations_eV": 2.61, "polarisation_of_plasmon_and_onset": "along a", "lowest_plasmon_eV": 12.12, "interband_onset_eV": null, "reflectance_percent": {"450 nm": 61, "550 nm": 69, "633 nm": 71, "650 nm": 71}, "permittivity_at_633_nm": {"ε1": -16, "ε2": 25}, "interband_ε2": {"0.5 eV": 87, "0.75 eV": 57, "1 eV": 47, "1.25 eV": 40, "1.5 eV": 40, "2 eV": 24, "3 eV": 11, "5 eV": 5.0}, "plasmonic_quality_−ε1/ε2_at_633_nm": 0.64, "colour_CIELAB": {"L*": 86, "a*": 0, "b*": 6, "C*": 6}, "sunlight_absorbed_by_an_opaque_piece_percent": 31, "daylight_through_a_10_nm_film_percent": 21, "width_of_hyperbolic_range_eV": 0.0, "absorption_of_a_small_sphere_in_water_um2_per_um3": {"400 to 700 nm": 15, "700 to 1350 nm": 3.6}, "mean_interband_ε2_from_800_to_2500_nm": 50}, "ground_state": {"method": "r²SCAN", "program": "dft", "energy_above_hull_meV_per_atom": 74, "magnetic_order": "none"}, "notes_on_the_results": {"notes": ["The free electrons' plasma energy is 3.72 eV (4.2 along a, 2.6 along b and 4.1 along c). The plasmon is given for light polarised along a, where the crystal conducts best. With the transitions between bands, the lowest plasmon lies at 12.12 eV, where that polarisation's ε₁ rises through zero and ε₂, with the free electrons' part, is 0.98.", "For light polarised along a, the ε₂ of the transitions between bands is already over 1 at 0.3 eV, the lowest energy that is looked at, so no onset is given. A clear window, in which it stays under 1 just above the plasmon, is looked for only where the plasmon lies under 5 eV.", "At 633 nm, depending on the polarisation, it reflects 68% along a, 74% along b and 71% along c, a contrast of 6 points.", "The absorption of a small sphere of it in water has no strong, clear peak between 0.5 and 5 eV, but rises to 105 μm² per μm³ by 5 eV. The sphere's plasmon needs ε₁ near −3.5 and a small ε₂.", "From 0.68 eV to 0.75 eV, ε₁ is negative for one polarisation and positive for another. But to count as hyperbolic it has to be larger in size than ε₂ in both, and no such range is 0.05 eV wide. Within that stretch it comes nearest at 0.72 eV, where ε is −25 + 55i along a, 0.64 + 76i along b and −29 + 55i along c."]}, "run_times": {"this_property": ["r²SCAN single point with independent-particle optics (7 atoms, 400 k-points, 200-point k-mesh for the optics, 107 bands, k·p interpolation between the k-points): 54 s on 4 vCPUs (AMD EPYC)."]}}